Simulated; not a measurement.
{"formula": "Sc5Mg2Pd2Ga", "space_group": "P4/mbm", "property": "optical response and colour of a metal", "method": {"name": "r²SCAN", "program": "dft", "known_error": "In our tests on 21 metals, its reflectance near 633 nm missed the measured one by 4 percentage points in the median, but by 19 to 28 in copper, TiN and AuAl₂, and in an earlier test by 38 in VN."}, "notes": ["The spectrum is that of independent particles, without local fields or spin–orbit coupling. The free electrons' damping isn't calculated, but taken as 0.1 eV. The transitions between bands are smeared by 0.1 eV, and their lifetimes, which would smooth peaks and dips, are left out.", "A reflectance is a flat surface's at normal incidence, and the colour is that of its mirror reflection in daylight. They and ε are means over polarisations. The film is free-standing and has that mean ε, and the sunlight is AM1.5G. The sphere is far smaller than the wavelength, and a value for a range is a mean over photon energy.", "The lowest plasmon is taken as the first energy at which ε₁ rises through zero with an ε₂ under 2, or under 5 if that zero is sharp. The strongest peak of energy loss can lie far higher. Over 8 eV ε₁ often grazes zero, so the plasmon can be many eV wide, and another zero could have counted. Its energy hasn't been tested against measurement."], "values": {"unscreened_plasma_energy_of_free_electrons_eV": 2.73, "least_unscreened_plasma_energy_over_polarisations_eV": 2.2, "polarisation_of_plasmon_and_onset": "along c", "lowest_plasmon_eV": 12.23, "interband_onset_eV": null, "reflectance_percent": {"450 nm": 51, "550 nm": 55, "633 nm": 55, "650 nm": 55}, "permittivity_at_633_nm": {"ε1": -3.4, "ε2": 16}, "interband_ε2": {"0.5 eV": 76, "0.75 eV": 48, "1 eV": 33, "1.25 eV": 21, "1.5 eV": 18, "2 eV": 16, "3 eV": 8.9, "5 eV": 10}, "plasmonic_quality_−ε1/ε2_at_633_nm": 0.21, "colour_CIELAB": {"L*": 79, "a*": -2, "b*": 3, "C*": 3}, "sunlight_absorbed_by_an_opaque_piece_percent": 41, "daylight_through_a_10_nm_film_percent": 29, "width_of_hyperbolic_range_eV": 0.0, "absorption_of_a_small_sphere_in_water_um2_per_um3": {"400 to 700 nm": 22, "700 to 1350 nm": 6.6}, "mean_interband_ε2_from_800_to_2500_nm": 35}, "structure": {"cell": {"a": 11.255, "c": 3.365}, "sites": [["Sc", "2c", 0, 0.5, 0.5], ["Sc", "8j", 0.0653, 0.1966, 0.5], ["Mg", "4g", 0.1752, 0.6752, 0], ["Pd", "4g", 0.3693, 0.8693, 0], ["Ga", "2a", 0, 0, 0]], "relaxed_in": "r²SCAN", "starting_structure": "a calculated one from the Alexandria database"}, "ground_state": {"method": "r²SCAN", "program": "dft", "energy_above_hull_meV_per_atom": 43, "magnetic_order": "none"}, "notes_on_the_results": {"notes": ["The free electrons' plasma energy is 2.73 eV (2.2 across c and 3.6 along c). The plasmon is given for light polarised along c, where the crystal conducts best. That polarisation's ε₁ first rises through zero at 2.05 eV, but with an ε₂ of 14 that is too damped to count as a plasmon. The lowest zero that is sharp, or has little loss, is the plasmon at 12.23 eV.", "Up to 8 eV, the mean ε₂ of the transitions between bands has a local peak of 11 at 5.2 eV. For light polarised along c, the ε₂ of the transitions between bands is already over 1 at 0.3 eV, the lowest energy that is looked at, so no onset is given. A clear window, in which it stays under 1 just above the plasmon, is looked for only where the plasmon lies under 5 eV.", "At 633 nm, depending on the polarisation, it reflects 57% across c and 50% along c, a contrast of 8 points by the unrounded values.", "The absorption of a small sphere of it in water has no strong, clear peak between 0.5 and 5 eV, but rises to 45 μm² per μm³ by 5 eV. The sphere's plasmon needs ε₁ near −3.5 and a small ε₂.", "From 3.54 eV to 4.28 eV, ε₁ is negative for one polarisation and positive for another, and that is the widest of several such stretches. But to count as hyperbolic it has to be larger in size than ε₂ in both, and no such range is 0.05 eV wide. Within that stretch it comes nearest at 4.04 eV, where ε is 1.5 + 6.2i across c and −1.6 + 6.6i along c."]}, "run_times": {"this_property": ["r²SCAN single point with independent-particle optics (20 atoms, 144 k-points, 72-point k-mesh for the optics, 317 bands, k·p interpolation between the k-points): 6.8 min on 4 vCPUs (Intel Xeon)."]}}